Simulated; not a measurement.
{"formula": "Ca2Zn2Ga", "space_group": "C2/m", "property": "Bader charges", "method": {"name": "r²SCAN, with Bader's analysis of the density", "program": "our DFT code", "known_error": "In our tests on over 100 crystals, our DFT code's and VASP's mean charges of an element differed by 0.01 e in the median, and by about 0.3 e at most, in perchlorates, where our DFT code's match a calculation with all the electrons."}, "notes": ["Sites are numbered by element in the order of the structure's list, and are given only where an element's atoms differ by 0.05 e or more.", "A Bader charge is not an oxidation state: in a salt it's usually smaller, and in an alloy it also counts how the atoms share the space.", "Our own script averages the atoms' charges, and gives any maximum of the density on a bond between two like atoms of a non-metal or metalloid to those atoms.", "Electrons between the atoms, as in an electride, count as an atom's unless the density has a maximum there."], "structure": {"cell": {"a": 10.719, "b": 4.423, "c": 10.883, "beta": 117.3}, "sites": [["Ca", "4i", 0.0199, 0, 0.3406], ["Ca", "4i", 0.1991, 0, 0.1121], ["Zn", "4i", 0.3586, 0, 0.4411], ["Zn", "4i", 0.4979, 0, 0.115], ["Ga", "4i", 0.2721, 0, 0.6542]], "relaxed_in": "r²SCAN", "starting_structure": "a calculated one from the Alexandria database"}, "values": {"mean_charges_e": {"Ca": 1.33, "Zn": -0.89, "Ga": -0.89}, "charges_of_unlike_sites_e": {"Zn1": -0.56, "Zn2": -1.21}, "mean_basin_volumes_Å3": {"Ca": 15.7, "Zn": 28.3, "Ga": 26.8}}, "ground_state": {"method": "r²SCAN", "program": "our DFT code", "energy_above_hull_meV_per_atom": 23, "magnetic_order": "none"}, "run_times": {"this_property": ["Our DFT code, r²SCAN single point with Bader charges (10 atoms, 450 k-points): 17 s on 16 vCPUs (AMD EPYC)."]}}